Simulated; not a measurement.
{"formula": "AuIn2", "space_group": "C2/m", "property": "orbital make-up of the electronic states", "method": {"name": "r²SCAN, with Löwdin's projections of the states", "program": "our DFT code", "known_error": "In our tests on 61 crystals, our DFT code and VASP agreed within 0.05 eV on a centre and 1 point on a share nine times in ten, but another choice of orbitals often changes a share by 10 to 60% of itself, and typically moves a centre by 0.1 eV, or by 0.3 for an early metal's d and 0.7 for a metal's p."}, "notes": ["Our DFT code projects the states on free atoms' orbitals, made orthogonal by Löwdin's method, and our own script averages over energy, so counts and shares are approximate.", "A shell's centre is the mean energy of the middle 80% of its filled states, over all its element's atoms, and its marks are the means around their 10% and 90% points. Its count includes its share of the bonds, so a formally empty shell has one too.", "Energies are from the Fermi level, and states are counted down to −12 eV, or −17 for In 5s and In 5p. A shell may have gaps between its marks, so its centre is a mean and needn't be a level. Weight in a distant band can pull a mark far out, and the centre too.", "Densities of states are of both spins, and are converged to about 5%, except beside narrow peaks and in dips. Those at the Fermi level are averaged over about 0.1 eV, so beside a steep edge they take in its tail.", "The rest of the states lies in shells that aren't named, such as most elements' outer s, or in no orbital, as between the atoms. Most metals' empty p shells aren't projected on, so their neighbours' counts and shares take in part of that weight.", "These states are calculated without spin–orbit coupling, which would split Au 5d and In 5p."], "structure": {"cell": {"a": 9.816, "b": 4.121, "c": 8.02, "beta": 121.69}, "sites": [["Au", "4i", 0.1518, 0, 0.1874], ["In", "4i", 0.163, 0, 0.5576], ["In", "4i", 0.4091, 0, 0.1188]], "relaxed_in": "r²SCAN", "starting_structure": "a calculated one from the Alexandria database"}, "values": {"filled_shells": {"Au 5d": {"electrons_per_atom": 9.6, "centre_eV": -5.15, "lower_mark_eV": -6.2, "upper_mark_eV": -3.9}, "In 5s": {"electrons_per_atom": 1.3, "centre_eV": -5.14, "lower_mark_eV": -8.6, "upper_mark_eV": -1.2}, "In 5p": {"electrons_per_atom": 1.9, "centre_eV": -3.6, "lower_mark_eV": -7.8, "upper_mark_eV": -0.5}}, "states_at_the_fermi_level_per_eV_per_atom": 0.31, "mean_states_per_eV_per_atom_in_ranges_from_the_fermi_level": {"−1.5 to 0 eV": 0.38, "−0.3 to 0 eV": 0.36, "0 to 0.3 eV": 0.28, "0 to 1.5 eV": 0.32}, "shares_at_the_fermi_level_percent": {"In 5p": 65, "In 5s": 19, "Au 5d": 7, "the rest": 9}, "states_at_the_fermi_level_per_eV_per_atom_of_its_element": {"Au 5d": 0.064, "In 5s": 0.091, "In 5p": 0.31}}, "ground_state": {"method": "r²SCAN", "program": "our DFT code", "energy_above_hull_meV_per_atom": 87, "magnetic_order": "none"}, "notes_on_the_results": {"notes": ["Within 1.5 eV of the Fermi level the density of states, per eV and atom and averaged over about 0.1 eV, is highest (0.43) at the upper end of that range. Within 1.5 eV of the Fermi level it is lowest (0.27) at +0.45 eV.", "The remaining notes are on the crystal's structure and ground state.", "The crystal lies 87 meV per atom above another structure of this formula, a measured one (COD 9009001) in space group Fm-3m."]}, "run_times": {"this_property": ["Our DFT code, r²SCAN single point with density of states (6 atoms, 10×10×10 k-mesh, 18×18×18 k-mesh for the density of states): 85 s on 16 vCPUs (Intel Xeon)."]}}